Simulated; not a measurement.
{"material": "amorphous Ti₆₅Zr₃₅ oxide", "family": "optical oxide films and glasses", "design": {"base": "Ti", "second": "Zr", "second_percent": 35, "third": null, "third_percent": 0, "fourth": null, "fourth_percent": 0}, "nominal_atomic_percent": {"O": 66.67, "Ti": 21.67, "Zr": 11.67}, "method": "One cell of this glass, which learned potentials quenched from the melt and DFT then relaxed. One cell's values scatter about the glass's. Springs kept the hot anions from pairing. So fast a quench leaves more disorder than a real glass has, and the composition may really crystallise or unmix. VASP then calculated the cells in r²SCAN+rVV10 at one k-point, without spin. A cell counts as relaxed if no force is over 0.15 eV/Å. A learned potential proposes how the ions follow a strain or a field, and directions in which it slides are pinned. That can leave one cell's modulus a fifth too high. The moduli are Voigt's averages, an upper bound. Neighbours are counted within 1.32 times the cation's usual distance to its three nearest anions, and their means are over the cations. The mean bond length averages each kind of bond's median. The formation energy is from the elements' crystals and molecules, whose runs had their own cutoff and k-meshes, with no correction. The electrons' responses are plain r²SCAN's. The spectrum is of independent electrons on a finer mesh, with the empty bands raised by HSE06's shift. Tauc's line is fitted where α is 30,000 to 200,000 per cm, and no gap is given where it ends well below the cells' lowest transitions. The index is at 633 nm, from ε∞ in a finite field, with that spectrum's dispersion.", "check_against_measurements": {"summary": "Against measurements on dense films and bulk glasses of oxides and oxynitrides, this method's mean error, and its root-mean-square error in a change, were: density 1% low and 5% (45 cases); Young's modulus 18% low and 21% (29 cases); index 1% high and 3% (34 cases); dielectric constant κ 3% low and 37% (76 cases); Tauc gap 13% low and 23% (31 cases, and 1 with no value). Over amorphous materials of all sorts, they were 1% high and 2% for 50 bond lengths, and 1% high and 13% for 53 coordination numbers. No formation energy or thermal conductivity was compared.", "properties": {"density": {"bar": "met", "least_change_taken_as_resolved": "12%"}, "Young's modulus": {"bar": "missed, with an error in a change of 21% (23% among films), against a bar of 11% and 64% for predicting no change", "least_change_taken_as_resolved": "26%"}, "refractive index": {"bar": "missed, with an error in a change of 4.1% among films, against a bar of 3.5% and 19% for predicting no change", "least_change_taken_as_resolved": "7%"}, "dielectric constant κ": {"bar": "missed, with an error in a change of 37% (45% among films), against a bar of 15% and 90% for predicting no change", "least_change_taken_as_resolved": "57%"}, "Tauc gap": {"bar": "missed, with an error in a change of 23%, against a bar of 9% and 39% for predicting no change", "least_change_taken_as_resolved": "26%"}, "mean bond length": {"bar": "missed, with an error in a change of 2.7% among films, against a bar of 2% and 22% for predicting no change", "least_change_taken_as_resolved": "4%"}, "mean coordination number": {"bar": "missed, with an error in a change of 13% (15% among films), against a bar of 10% and 69% for predicting no change", "least_change_taken_as_resolved": "17%"}}}, "known_limit": "In the comparison with measurements, five of nine films with much La or Zr had a calculated κ of 1.6 to 1.8 times the measured one, though two of LaLuO₃ had a third too little. So a rise in κ that comes from adding either may not be real.", "atoms_in_the_cell": {"O": 68, "Ti": 22, "Zr": 12}, "density_g_per_cm3": 4.517, "youngs_modulus_gpa": 125.914, "mean_coordination": 6.059, "mean_bond_length_angstrom": 2.022, "formation_energy_ev_per_atom": -3.414, "static_dielectric_constant": 25.549, "refractive_index": 2.326, "tauc_gap_ev": 4.153, "bulk_modulus_gpa": 113.411, "shear_modulus_gpa": 47.877, "electronic_dielectric_constant": 5.13, "hse06_gap_between_levels_at_gamma_ev": 3.879, "failures": [], "structure_from_the_learned_potential": {"cubic_cell_side_angstrom": 10.554, "positions_angstrom": {"O": [[9.218, 9.047, 6.137], [2.042, 0.264, 0.873], [2.184, 6.856, 8.777], [8.287, 0.968, 0.758], [6.127, 8.608, 2.175], [1.868, 4.865, 6.611], [8.947, 7.302, 9.628], [0.93, 8.091, 0.508], [1.248, 9.352, 3.056], [6.823, 6.357, 8.134], [2.782, 1.535, 8.826], [6.782, 8.121, 5.999], [5.58, 0.464, 1.581], [0.302, 1.121, 7.089], [3.752, 2.339, 0.693], [9.543, 6.5, 1.564], [10.146, 3.108, 5.611], [5.299, 4.425, 9.456], [4.969, 8.322, 8.318], [6.496, 2.76, 0.356], [1.976, 0.208, 5.416], [4.917, 4.472, 1.837], [8.293, 1.193, 6.166], [7.417, 9.54, 4.201], [7.128, 6.786, 3.818], [4.322, 7.801, 5.738], [6.606, 6.627, 0.506], [7.315, 4.458, 2.052], [4.498, 6.775, 3.204], [7.217, 9.928, 8.005], [4.985, 2.153, 4.463], [2.748, 1.368, 3.377], [2.519, 4.281, 9.206], [2.818, 2.287, 6.08], [8.745, 6.058, 6.039], [3.883, 4.407, 4.167], [7.797, 3.608, 7.103], [0.281, 2.044, 9.713], [10.109, 4.016, 8.078], [1.447, 2.953, 1.319], [4.176, 9.911, 3.909], [2.522, 5.065, 1.545], [7.543, 1.565, 3.165], [9.035, 8.95, 1.716], [0.198, 4.909, 10.342], [1.524, 8.122, 5.864], [5.365, 3.115, 7.08], [4.063, 6.69, 0.233], [5.905, 1.411, 8.875], [9.729, 9.882, 9.318], [10.454, 0.857, 4.154], [8.413, 1.931, 8.841], [4.589, 10.189, 9.872], [1.389, 6.716, 2.781], [9.51, 3.304, 1.39], [7.966, 4.388, 9.683], [7.184, 9.26, 0.01], [10.495, 6.61, 7.907], [9.873, 7.959, 3.986], [3.517, 8.673, 1.599], [7.352, 3.848, 4.487], [9.753, 5.013, 3.648], [4.071, 5.895, 7.529], [5.828, 0.327, 6.047], [1.379, 3.539, 3.652], [1.658, 9.485, 8.222], [5.628, 5.418, 5.659], [3.735, 10.245, 6.977]], "Ti": [[6.654, 3.144, 8.633], [6.211, 4.76, 0.571], [9.752, 3.45, 10.063], [3.911, 0.776, 5.104], [3.727, 5.547, 9.334], [9.52, 2.29, 7.277], [1.916, 1.838, 10.528], [1.091, 2.002, 4.718], [8.228, 0.091, 9.604], [8.227, 7.517, 0.702], [1.153, 5.16, 8.186], [2.09, 0.664, 7.484], [7.631, 10.01, 6.182], [8.408, 7.541, 4.934], [2.699, 10.194, 2.425], [5.284, 10.159, 8.092], [7.846, 2.615, 1.766], [9.018, 4.454, 5.064], [5.128, 1.344, 0.138], [5.663, 6.794, 6.865], [3.108, 6.772, 2.01], [0.109, 7.955, 2.137]], "Zr": [[0.383, 9.503, 4.997], [2.929, 8.085, 7.182], [5.532, 8.386, 4.171], [8.656, 5.727, 8.205], [6.612, 2.328, 5.639], [5.204, 8.47, 0.348], [0.366, 8.195, 9.207], [3.758, 4.171, 6.138], [0.456, 4.772, 1.997], [5.881, 5.127, 3.595], [3.173, 3.292, 2.512], [7.441, 10.23, 2.194]]}}, "structure_relaxed_by_dft": {"cubic_cell_side_angstrom": 10.595, "positions_angstrom": {"O": [[9.258, 9.101, 6.136], [2.062, 0.272, 0.883], [2.205, 6.884, 8.803], [8.306, 0.974, 0.758], [6.13, 8.683, 2.184], [1.892, 4.847, 6.673], [8.974, 7.315, 9.645], [0.896, 8.142, 0.483], [1.244, 9.39, 3.055], [6.851, 6.37, 8.151], [2.775, 1.537, 8.882], [6.818, 8.15, 6.015], [5.631, 0.522, 1.596], [0.334, 1.219, 7.154], [3.769, 2.354, 0.711], [9.57, 6.537, 1.558], [10.15, 3.135, 5.623], [5.343, 4.455, 9.474], [4.986, 8.368, 8.368], [6.524, 2.784, 0.339], [1.978, 0.199, 5.476], [4.948, 4.48, 1.842], [8.313, 1.188, 6.184], [7.44, 9.583, 4.217], [7.154, 6.828, 3.821], [4.356, 7.863, 5.773], [6.632, 6.662, 0.521], [7.347, 4.468, 2.052], [4.515, 6.807, 3.216], [7.238, 9.992, 8.032], [5.007, 2.123, 4.47], [2.748, 1.352, 3.411], [2.556, 4.32, 9.267], [2.848, 2.285, 6.086], [8.786, 6.08, 6.052], [3.931, 4.401, 4.198], [7.825, 3.614, 7.13], [0.273, 2.036, 9.817], [10.154, 4.012, 8.129], [1.465, 2.96, 1.355], [4.17, 9.937, 3.924], [2.551, 5.072, 1.616], [7.596, 1.58, 3.188], [9.053, 8.986, 1.716], [0.212, 4.912, 10.397], [1.544, 8.129, 5.882], [5.403, 3.135, 7.072], [4.079, 6.7, 0.251], [5.899, 1.435, 8.905], [9.742, 9.902, 9.341], [10.505, 0.853, 4.22], [8.44, 1.931, 8.864], [4.636, 10.226, 9.934], [1.375, 6.759, 2.755], [9.539, 3.323, 1.391], [7.999, 4.399, 9.705], [7.21, 9.296, 0.006], [10.545, 6.601, 7.947], [9.899, 7.988, 3.984], [3.522, 8.702, 1.601], [7.364, 3.877, 4.509], [9.795, 5.045, 3.644], [4.102, 5.928, 7.546], [5.844, 0.309, 6.052], [1.386, 3.54, 3.692], [1.646, 9.523, 8.224], [5.652, 5.479, 5.664], [3.759, 10.297, 7.021]], "Ti": [[6.668, 3.162, 8.665], [6.24, 4.775, 0.575], [9.796, 3.46, 10.112], [3.931, 0.76, 5.131], [3.752, 5.597, 9.363], [9.52, 2.312, 7.291], [1.927, 1.846, 10.59], [1.105, 2.012, 4.762], [8.244, 0.081, 9.642], [8.261, 7.543, 0.678], [1.161, 5.158, 8.237], [2.09, 0.664, 7.525], [7.656, 10.039, 6.189], [8.438, 7.565, 4.942], [2.707, 10.23, 2.438], [5.312, 10.205, 8.136], [7.876, 2.614, 1.764], [9.048, 4.483, 5.057], [5.142, 1.36, 0.141], [5.695, 6.826, 6.886], [3.11, 6.798, 2.029], [0.084, 7.993, 2.119]], "Zr": [[0.408, 9.504, 5.002], [2.957, 8.124, 7.2], [5.55, 8.427, 4.185], [8.686, 5.732, 8.222], [6.648, 2.324, 5.62], [5.215, 8.5, 0.354], [0.361, 8.223, 9.213], [3.791, 4.181, 6.174], [0.47, 4.774, 2.018], [5.906, 5.156, 3.601], [3.198, 3.292, 2.547], [7.474, 10.273, 2.213]]}}, "run_times": ["melt and quench on the learned potential PET-MAD-S 1.6 (with VASP's single points, to correct its pressure), 6 runs (99 to 102 atoms): 3,417 to 8,942 s each on 4 vCPUs (AMD EPYC, Intel Xeon).", "r²SCAN+rVV10 relaxation in VASP, 6 runs (99 to 102 atoms): 613 to 14,910 s each on 16 vCPUs (AMD EPYC).", "r²SCAN response to a field in VASP, 4 runs (99 to 102 atoms): 1,017 to 1,899 s each on 16 vCPUs (AMD EPYC, Intel Xeon).", "r²SCAN+rVV10 force constants in VASP, 4 runs (99 to 102 atoms): 843 to 1,185 s each on 16 vCPUs (AMD EPYC, Intel Xeon).", "r²SCAN+rVV10 elastic constants in VASP, 5 runs (99 to 102 atoms): 1,346 to 3,847 s each on 16 vCPUs (AMD EPYC, Intel Xeon).", "HSE06 levels in VASP, 4 runs (99 to 102 atoms): 224 to 323 s each on 16 vCPUs (AMD EPYC, Intel Xeon).", "r²SCAN optical spectrum in VASP, 4 runs (99 to 102 atoms): 672 to 997 s each on 16 vCPUs (AMD EPYC, Intel Xeon)."]}